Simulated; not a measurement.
{"formula": "Bi2MnTe4", "space_group": "R-3m", "property": "relaxed structure and ground state", "method": {"name": "LDA", "program": "dft", "in_general": "The crystal is relaxed with density functional theory in a plane-wave PAW code, using LDA, the local density approximation, with spin. DFT starts from a learned potential's guess (PET-MAD or PET-OMat) where that lies near the starting structure, and from the starting structure too where the guess goes far. A few collinear magnetic orders are tried wherever a moment survives, and the relaxation keeps the starting symmetry unless such an order lowers it. All this is at 0 K, for perfectly ordered crystals, without zero-point energy, spin–orbit coupling, a Hubbard U or long-range dispersion forces.", "caveats": ["The ground state's runs didn't search the filling of the open d or f shell, so a state of lower energy, perhaps with a gap, may have been missed.", "Its PAW files were made for PBE, and in tests two programs' LDA formation energies typically differed by 0.01 eV per atom, and by 0.02 in oxides."]}, "caution": "Some of these results are doubtful; see the notes after them.", "values": {"volume_Å3_per_atom": 29.36, "density_g_per_cm3": 7.95, "formation_energy_eV_per_atom": -0.063, "band_gap_eV": 0.0, "magnetic_order": "antiferromagnetic", "net_spin_moment_μB_per_formula_unit": 0.0, "largest_atomic_spin_moment_μB": 3.99}, "structure": {"cell": {"a": 4.228, "c": 39.828}, "sites": [["Bi", "6c", 0, 0, 0.4227], ["Mn", "3a", 0, 0, 0], ["Te", "6c", 0, 0, 0.1337], ["Te", "6c", 0, 0, 0.2975]], "relaxed_in": "LDA", "starting_structure": "a measured one from the Crystallography Open Database", "before_relaxation": {"space_group": "R-3m", "cell": {"a": 4.334, "c": 40.91}, "sites": [["Bi", "6c", 0, 0, 0.4249], ["Mn", "3a", 0, 0, 0], ["Te", "6c", 0, 0, 0.1333], ["Te", "6c", 0, 0, 0.2944]]}}, "measured": ["Measured at an unlisted temperature: a = 4.334 Å and c = 40.910 Å (Lee et al., CrystEngComm, 2013; COD 7210230). The relaxed volume is 7.3% smaller. In the measured cell, the relaxed fractional coordinates put every atom within 0.13 Å of its measured place."], "notes_on_the_results": {"notes": ["Relaxed Bi₂MnTe₄: space group R-3m, 7 atoms in the primitive cell, 29.36 Å³ per atom, 7.95 g/cm³", "Neighbours: Bi has 6 Te (3 at 3.01 and 3 at 3.24 Å) [BiTe₆ octahedron, angles 81 to 95°]. Mn has 6 Te at 2.83 Å [MnTe₆ octahedron, angles 83 to 97°]. Te1 has 3 Bi at 3.01 Å. Te2 has 3 Mn at 2.83 Å and 3 Bi at 3.24 Å.", "The strongest bonds, judged by their lengths, form layers, and the shortest contact between those is Te–Te at 3.59 Å.", "DFT ends in this structure both from the starting structure and from a learned potential's guess.", "Formation energy: −0.063 eV per atom, from rhombohedral Bi (space group R-3m), α-Mn (space group I-43m) and trigonal Te (space group P3_121).", "Magnetism: antiferromagnetic, with no net moment. Spins are opposed in 2/3 of the Mn–Mn pairs at 4.23 Å. The spins form alternating (101) layers, 3.6 Å apart. The moments within atomic spheres, whose radii are about 0.4 of each atom's shortest bond and so grow with it, are Mn ±3.99 μB.", "This is the lowest state found from five collinear starts. On the structure relaxed from parallel spins, rougher runs with fewer k-points give the states these energies in meV per Mn, by the share of Mn–Mn pairs that are opposed: this order (2/3 at 4.23 Å, 2/3 at 7.33 Å and 1/3 at 13.56 Å), −47; 2/3 at 4.23 Å, 1/3 at 7.33 Å and 2/3 at 13.56 Å, −46; 2/3 at 4.23 Å, 2/3 at 7.33 Å and 2/3 at 13.56 Å, −45; none at 4.23 Å, none at 7.33 Å and all at 13.56 Å, −18.1; parallel, 0. With each relaxed and with the full k-points, this state lies 55 meV per Mn below parallel spins.", "By our own fit to the orders' energies, the Mn–Mn pairs at 4.23 Å favour opposed spins, yet this order has 1/3 of them parallel. So a non-collinear order, which this search leaves out, is likely to be lower.", "This order strains the crystal by up to 0.3% and shifts atoms by up to 0.01 Å, which is averaged out in the structure above. Before that averaging, Mn has 6 Te (4 at 2.82 and 2 at 2.85 Å).", "Band gap (LDA): none, or under 0.05 eV, as the valence and conduction bands touch or nearly do. They are at most 0.04 eV apart, and the search goes no further. The density of states at the Fermi level, averaged over about 0.1 eV, is under 0.02 per eV per atom."]}, "run_times": {"this_calculation": ["LDA single point, 7 runs (spin-polarised): from 8 s (7 atoms, 49 k-points) to 21 s (7 atoms, 200 k-points, light settings) on 4 vCPUs, summing to 88 s.", "LDA single point, 4 runs (spin-polarised, light settings): from 8 s (14 atoms, 100 k-points) to 54 s (28 atoms, 128 k-points) on 16 vCPUs (AMD EPYC), summing to 81 s.", "LDA relaxation, 3 runs (7 atoms, spin-polarised): from 37 s (100 k-points, 3 steps) to 2.0 min (100 k-points, 11 steps) on 4 vCPUs (Intel Xeon), summing to 3.5 min.", "LDA relaxation, 4 runs (spin-polarised): from 15 s (7 atoms, 196 k-points, 6 steps) to 50 s (14 atoms, 49 k-points, 7 steps) on 16 vCPUs, summing to 2.1 min.", "LDA single point with band energies, 2 runs (14 atoms, 96 k-points, spin-polarised): 19 s (bands at 14 k-points) and 42 s (bands at 111 k-points) on 16 vCPUs (AMD EPYC).", "Together these used 91 vCPU-minutes."]}}